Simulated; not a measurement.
{"formula": "C12H16Cl2CuN4O4", "space_group": "P2_1/c", "property": "band gap", "method": {"name": "HSE06, without phonons or spin–orbit coupling", "program": "dft", "known_error": "In our tests on nine magnetic oxides of copper, HSE06's gap was always wider than the measured one, by 1.4 eV on average."}, "notes": ["The least direct gap is taken within one spin.", "HSE06's band edges were sought on its k-mesh, at points where the ground state's bands lie at or near their edges, and where its own levels pointed to a narrower gap. So a place that symmetry doesn't fix is usually taken from those bands, and is only rough.", "Excitations within a partly filled d shell can absorb light far below this gap.", "Coordinates of k are in the reciprocal axes of the conventional cell.", "The remaining notes are on the crystal's structure and ground state.", "r²SCAN binds monovalent Cu in oxides too weakly against divalent Cu and the metal, by about 0.1 eV for each Cu atom in our test against measurement. So it makes Cu₂O unstable against CuO and Cu, though the real one is stable.", "r²SCAN+rVV10 can choose the wrong magnetic order, or give one to a crystal that really has none."], "caution": "The crystal's structure or ground state is in some doubt; see the notes after the results.", "values": {"band_gap_eV": 4.2, "gap_type": "indirect", "valence_top_at": "near k = (0.21, 0, −0.57)", "conduction_bottom_at": "zone-boundary point k = (0.5, 0.5, −0.5)", "least_direct_gap_eV": 4.24, "least_direct_gap_at": "zone-boundary point k = (0.5, 0.5, 0)", "sizes_of_the_largest_moments_within_atomic_spheres_μB": {"Cu": 0.76}}, "structure": {"cell": {"a": 6.162, "b": 9.989, "c": 13.409, "beta": 111.77}, "sites": [["N", "4e", 0.214, 0.1403, 0.0785], ["N", "4e", 0.2717, 0.635, 1.0002], ["H", "4e", 0.0045, 0.0105, 0.7814], ["H", "4e", 0.1166, 0.1459, 0.838], ["H", "4e", 0.1463, 0.0389, 0.6379], ["H", "4e", 0.2124, 0.5508, 0.9552], ["H", "4e", 0.2356, 0.7162, 0.2669], ["H", "4e", 0.4455, 0.6398, 0.0479], ["H", "4e", 0.4263, 0.5649, 0.7603], ["H", "4e", 0.4797, 0.5318, 0.3772], ["Cu", "2a", 0, 0, 0], ["C", "4e", 0.1092, 0.2421, 0.5802], ["C", "4e", 0.1439, 0.744, 0.9888], ["C", "4e", 0.2328, 0.1334, 0.6376], ["C", "4e", 0.4216, 0.7312, 0.3095], ["C", "4e", 0.4435, 0.127, 0.1304], ["C", "4e", 0.4713, 0.1479, 0.6945], ["O", "4e", 0.1044, 0.0503, 0.8494], ["O", "4e", 0.2292, 0.649, 0.5366], ["Cl", "4e", 0.1765, 0.1297, 0.3506]], "relaxed_in": "r²SCAN+rVV10", "starting_structure": "a measured one from the Crystallography Open Database"}, "ground_state": {"method": "r²SCAN+rVV10", "program": "dft", "energy_above_hull_meV_per_atom": 174, "band_gap_eV": 1.77, "magnetic_order": "ferromagnetic", "kind_of_order_is_decided_in_this_method": false}, "notes_on_the_results": {"notes": ["Both edges belong to the majority spin.", "The remaining notes are on the crystal's structure and ground state.", "Its volume ends 5% smaller than in the measured structure from which it began. The calculation leaves out thermal and zero-point expansion.", "The magnetic order is undecided, since the lowest states are too close to rank with confidence."]}, "run_times": {"this_property": ["HSE06 single point with band energies (78 atoms, 18 k-points, bands at 7 k-points, spin-polarised): 1.7 min on 32 vCPUs (Intel Xeon)."]}}